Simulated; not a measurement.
{"formula": "Be2Si2AsP3", "space_group": "C2", "property": "point defect", "of": {"defect": "Al on Si's site"}, "method": {"name": "HSE06 supercell at one k-point, with the atoms held where r²SCAN left them after a search in PBEsol, and corrected for its size", "program": "VASP 6.6.1, with our DFT code for the band gap and the permittivities, and pydefect 0.10.1 for the correction", "known_error": "Only two deep acceptors' levels were checked, which were 0.06 and 0.13 eV deeper than measured."}, "notes": ["Charges from +1 to −1 were calculated, in a supercell of 48 atoms whose images lie 9.7 Å apart. There, at one mean-value k-point, away from Γ, VASP relaxed eight defect structures with PBEsol, and then, with r²SCAN, the best at each charge that the defect held. A relaxation stops, often at its first step in the second functional, once it is predicted to gain under 4 meV more in the first or 8 meV in the second, and that gain is counted. One that runs out of steps may have up to 50 meV left. The size correction (after Kumagai and Oba) uses a static permittivity of 9.9 to 10.3 by axis.", "Only the nearest neighbours are listed, so longer bonds may be left out.", "A shallow level's depth isn't the hybrid's own, since the model takes its mass and permittivity from the study in r²SCAN.", "The remaining notes are on the crystal's structure and ground state.", "The gap in r²SCAN is typically 20 to 30% too narrow, by our tests."], "caution": "Some of these results are doubtful; see the notes after them.", "structure": {"cell": {"a": 11.519, "b": 5.168, "c": 5.174, "beta": 116.53}, "sites": [["Be", "4c", 0.128, 0, 0.8702], ["Si", "4c", 0.1268, 0.4867, 0.3824], ["As", "2a", 0, 0.761, 0], ["P", "2b", 0, 0.2283, 0.5], ["P", "4c", 0.25, 0.2424, 0.2379]], "relaxed_in": "r²SCAN", "starting_structure": "a calculated one from the Open Quantum Materials Database"}, "values": {"host_band_gap_eV": 1.68, "stable_charges": [0, -1], "transition_levels": [{"charges": "0/-1", "above_valence_band_eV": 0.06, "below_conduction_band_eV": 1.62, "kind": "shallow acceptor"}]}, "ground_state": {"method": "r²SCAN", "program": "our DFT code", "energy_above_hull_meV_per_atom": 4, "magnetic_order": "none"}, "notes_on_the_results": {"notes": ["VASP then ran HSE06 on two of the defect's structures and on the perfect cell, with the atoms held. Those are the states that were stable in r²SCAN or might become so, and the hybrid hasn't tested any other charge. The valence-band top is the perfect cell's highest level, moved by r²SCAN's step from its k-point to the true top, and the gap of 1.7 eV is HSE06's by our DFT code.", "As the Fermi level rises through the gap, the defect's charge goes from 0 to −1. (0/−1) is shallow: no deeper state of its hole was found, and a hydrogen-like model with a calculated band mass of 0.45 free-electron masses binds it by roughly 0.061 eV. No positive state was found to be stable in the gap.", "Counting from the valence-band top, the study from r²SCAN's energies, in the same gap, has (0/−1) shallow, about 0.061 eV from the valence-band top by a hydrogen-like model.", "At a charge of −1, it has 3 P at 2.33 Å and 1 As at 2.40 Å, where Si had 3 P at 2.26 Å and 1 As at 2.34 Å.", "In HSE06 some of the charge is in a band at a charge of 0, so that state is left out.", "These further numbers aren't settled. A state at a charge of 0 isn't counted, since some of the charge is in a band. If it is counted, then by HSE06's own states, at 0 and −1, (0/−1) lies 0.31 eV above the valence-band top. The energy of so spread a hole depends on the cell. At its one k-point, the perfect crystal's highest filled level lies 0.16 eV below the valence-band top, and the hole gains up to 0.16 eV by exchange with itself."]}, "run_times": {"this_property": ["Our DFT code, r²SCAN single point (8 atoms, 75 k-points): 9 s on 4 vCPUs (AMD EPYC).", "Our DFT code, HSE06 single point with band energies (8 atoms, 128 k-points, bands at 1 k-point): 62 s on 16 vCPUs (AMD EPYC).", "Our DFT code, r²SCAN single point with band energies (8 atoms, 128 k-points, bands at 4 k-points): 11 s on 4 vCPUs (AMD EPYC).", "Our DFT code, r²SCAN DFPT Γ-point phonons, permittivity and Born charges with their ground state (8 atoms, 144 k-points, 9×9×9 k-mesh for the density and further k-points of its own for the field's response): 47 s on 16 vCPUs (AMD EPYC).", "pydefect, finite-size charge corrections, 8 runs: 2 to 3 s each on 4 vCPUs (AMD EPYC), summing to 20 s.", "Its runs, timed or not, include those on the perfect crystal, and the semilocal search for the defect's structures."]}}